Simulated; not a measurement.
{"series": "The resistance of grain boundaries in Ni (fcc): symmetric tilt about [1-10]", "what_changes": "the tilt angle, which is 0° on (001). A member keeps its usual name, which may be another description of the same boundary.", "about": "These values are gathered from the members' own records, and the series may have further members that aren't given here. A pair of members is compared in the methods that have both. The methods disagree on it if two put it in opposite orders, each by more than any stated margin, and it's otherwise too close to tell if one is within that margin. Signs are counted likewise. A percentage is null where the mean size is within the margin. Agreement between methods doesn't show that they're right.", "quantities": [{"quantity": "the specific resistance at 300 K, in fΩ m²", "methods_and_checks": ["The resistance leaves out the perfect crystals' ballistic one. In a magnet each spin's resistance is found alone, and the two are combined in parallel. This method missed its lab check. As a share of what measured polycrystals show for each boundary crossed, which is itself uncertain by up to twofold, the median resistance of clean coincidence boundaries was about 90% in Al, 20% in Cu and 20% in Ni. Against less certain measurements it was about 50% in Au and 80% in Mo. Aluminium's coherent twin resisted 9 times as much as in its one measurement, in each of two programs. Earlier studies by this method missed too, as real boundaries in bulk metals resisted more than the calculated ones."], "members": [{"member": "Σ83 (119)[1-10] symmetric tilt boundary, at 17.9°"}, {"member": "Σ51 (117)[1-10] symmetric tilt boundary, at 22.8°"}, {"member": "Σ27 (115)[1-10] symmetric tilt boundary, at 31.6°"}, {"member": "Σ9 (114)[1-10] symmetric tilt boundary, at 38.9°"}, {"member": "Σ11 (113)[1-10] symmetric tilt boundary, at 50.5°"}, {"member": "Σ67 (337)[1-10] symmetric tilt boundary, at 62.4°"}, {"member": "Σ3 (112)[1-10] symmetric tilt boundary, at 70.5°"}, {"member": "Σ43 (335)[1-10] symmetric tilt boundary, at 80.6°"}, {"member": "Σ17 (223)[1-10] symmetric tilt boundary, at 86.6°"}, {"member": "Σ99 (557)[1-10] symmetric tilt boundary, at 90.6°"}, {"member": "Σ3 (111)[1-10] symmetric tilt boundary, at 109.5°"}, {"member": "Σ59 (553)[1-10] symmetric tilt boundary, at 134.0°"}, {"member": "Σ9 (221)[1-10] symmetric tilt boundary, at 141.1°"}, {"member": "Σ19 (331)[1-10] symmetric tilt boundary, at 153.5°"}, {"member": "Σ51 (551)[1-10] symmetric tilt boundary, at 163.9°"}]}]}